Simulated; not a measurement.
{"formula": "Mo2AlC", "space_group": "R3m", "property": "plasma frequency and Fermi velocity", "method": {"name": "r²SCAN", "program": "The DFT code and BoltzTraP2 26.3.1", "known_error": "In our tests on 28 metals, its plasma frequencies missed the measured ones by 13% in the median and were mostly too high, most of all in the magnets Fe and FeSn, at 1.7 and 2.6 times the measured."}, "notes": ["BoltzTraP2 interpolated the bands from 1008 irreducible k-points. The sums over the Fermi surface are at 300 K, without spin–orbit coupling. The plasma frequency is Drude's, unscreened. All electrons are taken to have one mean free path λ, which isn't calculated. Correlations that make electrons heavier are left out."], "caution": "The crystal's structure or ground state is in some doubt; see the notes after the results.", "structure": {"cell": {"a": 3.004, "c": 20.296}, "sites": [["Mo", "3a", 0, 0, 0], ["Mo", "3a", 0, 0, 0.2145], ["Al", "3a", 0, 0, 0.4394], ["C", "3a", 0, 0, 0.6071]], "relaxed_in": "r²SCAN", "starting_structure": "a calculated one from the Alexandria database"}, "values": {"plasma_frequency_eV": 5.11, "rms_fermi_velocity_1e5_m_per_s": 5.47, "resistivity_times_mean_free_path_1e-16_ohm_m2": 10.8, "lowest_plasma_frequency_eV": 3.34, "highest_plasma_frequency_eV": 5.8, "resistivity_times_mean_free_path_along_best_axis_1e-16_ohm_m2": 8.86, "resistivity_times_mean_free_path_along_worst_axis_1e-16_ohm_m2": 19.7}, "ground_state": {"method": "r²SCAN", "program": "dft", "energy_above_hull_meV_per_atom": 77, "magnetic_order": "none"}, "notes_on_the_results": {"notes": ["The plasma frequency is 5.80 eV in the ab plane and 3.34 along c, with a root mean square of 5.11.", "The resistivity times λ is 8.86 × 10⁻¹⁶ Ω m² in the ab plane and 19.7 along c, with a harmonic mean of 10.8.", "The remaining notes are on the crystal's structure and ground state.", "Another structure of this formula, one built by analogy with a form of Mo₂GaC, in space group P6_3/mmc, lies 12 meV per atom below the crystal."]}, "run_times": {"this_property": ["r²SCAN single point with band energies, 5 runs (4 atoms, 1,024 k-points): from 6 s (bands at 320 k-points) to 24 s (bands at 1,008 k-points) on 4 vCPUs (AMD EPYC), summing to 55 s.", "BoltzTraP2, band interpolation and Boltzmann transport, 3 runs (4 atoms, 3 bands): from 9 s (144 irreducible k-points) to 11 s (1,008 irreducible k-points) on 4 vCPUs (AMD EPYC), summing to 29 s.", "Together these used 5.6 vCPU-minutes."]}}